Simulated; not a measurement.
{"formula": "Y2FeRhAl4", "space_group": "Amm2", "property": "Bader charges", "method": {"name": "r²SCAN, with Bader's analysis of the density", "program": "our DFT code", "known_error": "In our tests on over 100 crystals, our DFT code's and VASP's mean charges of an element differed by 0.01 e in the median, and by about 0.3 e at most, in perchlorates, where our DFT code's match a calculation with all the electrons."}, "notes": ["Sites are numbered by element in the order of the structure's list, and are given only where an element's atoms differ by 0.05 e or more.", "A Bader charge is not an oxidation state: in a salt it's usually smaller, and in an alloy it also counts how the atoms share the space.", "Our own script averages the atoms' charges, and gives any maximum of the density on a bond between two like atoms of a non-metal or metalloid to those atoms.", "Electrons between the atoms, as in an electride, count as an atom's unless the density has a maximum there.", "The remaining notes are on the crystal's structure and ground state.", "r²SCAN puts the magnetic metals Cr, Fe and Co too low in energy beside many of their compounds, so one that has been made can seem unstable, most of all where that element is among its competing phases.", "r²SCAN can give a metal moments that are too large, or that the real one lacks, and can choose the wrong order."], "caution": "The crystal's structure or ground state is in some doubt; see the notes after the results.", "structure": {"cell": {"a": 7.041, "b": 4.121, "c": 10.28}, "sites": [["Y", "2a", 0, 0, 0], ["Y", "2b", 0.5, 0, 0.1311], ["Fe", "2a", 0, 0, 0.2779], ["Rh", "2b", 0.5, 0, 0.854], ["Al", "4c", 0.1936, 0, 0.7199], ["Al", "4c", 0.3041, 0, 0.4122]], "relaxed_in": "r²SCAN", "starting_structure": "a calculated one from the Open Quantum Materials Database"}, "values": {"mean_charges_e": {"Y": 1.61, "Fe": -2.49, "Rh": -3.58, "Al": 0.71}, "charges_of_unlike_sites_e": {"Y1": 1.57, "Y2": 1.65, "Al1": 0.6, "Al2": 0.82}, "mean_basin_volumes_Å3": {"Y": 16.1, "Fe": 26.3, "Rh": 32.6, "Al": 14.5}}, "ground_state": {"method": "r²SCAN", "program": "our DFT code", "energy_above_hull_meV_per_atom": 72, "magnetic_order": "antiferromagnetic"}, "notes_on_the_results": {"notes": ["The remaining notes are on the crystal's structure and ground state.", "A non-collinear magnetic order, of which none was calculated, is likely to be lower."]}, "run_times": {"this_property": ["Our DFT code, r²SCAN single point with Bader charges (16 atoms, 324 k-points, spin-polarised): 40 s on 16 vCPUs (AMD EPYC)."]}}